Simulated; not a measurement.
{"material": "NaTaO₃/LaAlO₃ on NaTaO₃(001)", "family": "junctions of perovskite oxides", "design": {"substrate": "NaTaO3", "face": "001", "first": "NaTaO3", "second": "LaAlO3"}, "junction": "NaTaO₃/LaAlO₃ on NaTaO₃(001)", "structure": "perovskite", "substrate": "NaTaO₃", "face": "(001)", "method": {"program": "dft", "version": "0.2.0 for most permittivities and relaxations of superlattices", "settings": "PAW at 520 eV. Each layer is relaxed in r²SCAN as a strained bulk crystal. Its band edges are those of a dielectric-dependent hybrid, which is PBE0 with its share of exact exchange set once to the inverse of the layer's electronic permittivity in r²SCAN. r²SCAN adds the shifts from a finer k-mesh and from spin–orbit coupling. The potentials at the atoms of an r²SCAN superlattice line up the two layers, whose middles are held while the interfaces relax, and the barriers are the mean of its two interfaces'."}, "check_against_measurements": {"summary": "The barrier for holes was compared with five measured junctions (Schafranek et al., 2011; Treske et al., 2015; Baniecki et al., 2017; Kim et al., 2019; Hoffmann et al., 2026), which are too few for a verdict. Two of the five are photoemission values that their authors think 0.3 and 0.4 eV too small, and two more junctions were left out since laboratories disagree. Its mean error was 0.58 eV in a value, more than the measured values' mean size of 0.34 eV, and 0.43 eV in a change between two junctions, which beats predicting no change (0.73 eV) only through one of the five. Two barriers calculated as 1.1 eV were measured as 0.16 and 0.30 eV, and one calculated as −0.54 eV as 0.15 eV. HSE06, which hadn't been chosen beforehand, did better on the same five, with 0.37 eV in a value and 0.16 eV in a change. The barrier for electrons did worse than predicting no change, with a mean error of 1.2 eV on six junctions, whose values were derived from valence offsets and gaps, or from tunnelling fits that their authors call underestimates (Kim et al., 2017 and 2019; Cho et al., 2021). Alloys and the gaps are unchecked.", "properties": {"barrier for holes": {"bar": "missed, with too few cases, an error in a change of 0.43 eV, against a bar of 0.35 and 0.73 for predicting no change, and an error in a value of 0.58 eV, against a bar of 0.17", "least_change_taken_as_resolved": "0.75 eV"}}, "failed": {"barrier for electrons": "an error in a change of 0.83 eV, against a bar of 0.13 and 0.27 for predicting no change"}}, "warnings": "An alloy is one small ordered cell, the interfaces are undoped, and the atoms don't vibrate. Whether a layer could be grown, or would relax its strain, separate or take another structure, is untested. Each bulk layer keeps a centre of inversion, so a ferroelectric is calculated unpolarised. The superlattice's free planes can polarise. In five junctions with a titanate, barring their moves in the plane changed the r²SCAN line-up by up to 0.05 eV. Relaxed in the DFT code's r²SCAN, eleven alloys' lattice constants lay from 0.1% below to 0.8% above the interpolated ones, so an alloy's strains can be out by that much. Two B cations in equal amounts are in rock-salt order, whose gap may be far from a random alloy's. The layers share an AO plane at one interface and a BO₂ plane at the other, and the barriers are the mean of the two. Those planes leave no charge even where the cations' valences differ, so any electron gas is left out.", "definitions": "The barrier for electrons is the second layer's conduction edge less the first's, and that for holes is the first's valence edge less the second's. Of the four methods, the last is the result, and the only one that the check against measurements speaks of. The substrate only sets the lattice in the plane. Strain is positive under tension, against a lattice that in an alloy is interpolated linearly between calculated ones.", "barriers_from_the_first_layer_into_the_second_eV": {"r²SCAN": {"electrons": 1.316, "holes": -0.573}, "HSE06": {"electrons": 1.156, "holes": -0.495}, "dielectric-dependent hybrid": {"electrons": 1.206, "holes": -0.398}, "that hybrid with spin–orbit coupling": {"electrons": 1.32, "holes": -0.406}}, "calculated_alignment": "staggered (type II)", "layers": [{"material": "NaTaO₃", "is_an_ordered_model_of_an_alloy": false, "strains_along_the_cell_vectors_in_the_plane_percent": [0.0, 0.0], "principal_strains_in_the_plane_percent": [0.0, 0.0], "strain_along_the_growth_percent": 0.16, "mean_bonds_A": {"Ta–O": 1.981}, "mean_B_O_B_angles_degrees": {"in the plane": 156.8, "across the plane": 158.1}, "electronic_permittivity_r2scan": 4.75, "share_of_exact_exchange": 0.211, "orbitals_of_the_edges_r2scan": {"valence": {"O 2p": 0.992, "Ta 5d": 0.005}, "conduction": {"O 2p": 0.016, "Ta 5d": 0.984}}, "gap_eV": {"r²SCAN": 3.199, "HSE06": 4.18, "dielectric-dependent hybrid": 4.585, "that hybrid with spin–orbit coupling": 4.481}, "structure_before_relaxing_A": {"symbols": ["O", "O", "O", "O", "O", "O", "O", "O", "O", "O", "O", "O", "Ta", "Ta", "Ta", "Ta", "Na", "Na", "Na", "Na"], "cell": [[5.49, 0.0, 0.0], [0.0, 5.49, 0.0], [0.0, 0.0, 7.765]], "positions": [[1.23525, 1.50975, -0.194101], [3.98025, 1.23525, 0.194101], [1.50975, 4.25475, -0.194101], [4.25475, 3.98025, 0.194101], [0.274534, 0.0, 1.94125], [2.470466, 2.745, 1.94125], [1.23525, 1.50975, 4.076601], [3.98025, 1.23525, 3.688399], [1.50975, 4.25475, 4.076601], [4.25475, 3.98025, 3.688399], [-0.274534, 0.0, 5.82375], [3.019534, 2.745, 5.82375], [0.0, 0.0, 0.0], [2.745, 2.745, 0.0], [0.0, 0.0, 3.8825], [2.745, 2.745, 3.8825], [2.745, 0.0, 1.94125], [0.0, 2.745, 1.94125], [2.745, 0.0, 5.82375], [0.0, 2.745, 5.82375]]}, "structure_after_relaxing_A": {"symbols": ["O", "O", "O", "O", "O", "O", "O", "O", "O", "O", "O", "O", "Ta", "Ta", "Ta", "Ta", "Na", "Na", "Na", "Na"], "cell": [[5.49, 0.0, 0.0], [0.0, 5.49, 0.0], [0.0, 0.0, 7.777062]], "positions": [[1.161782, 1.581372, 7.510823], [3.906782, 1.163628, 0.266239], [1.583218, 4.326372, 7.510823], [4.328218, 3.908628, 0.266239], [0.368506, 0.07381, 1.944266], [2.376494, 2.81881, 1.944266], [1.161782, 1.581372, 4.15477], [3.906782, 1.163628, 3.622292], [1.583218, 4.326372, 4.15477], [4.328218, 3.908628, 3.622292], [5.121494, -0.07381, 5.832797], [3.113506, 2.67119, 5.832797], [0.0, 0.0, 0.0], [2.745, 2.745, 0.0], [0.0, 0.0, 3.888531], [2.745, 2.745, 3.888531], [2.760424, -0.127919, 1.944266], [-0.015424, 2.617081, 1.944266], [2.729576, 0.127919, 5.832797], [0.015424, 2.872919, 5.832797]]}}, {"material": "LaAlO₃", "is_an_ordered_model_of_an_alloy": false, "strains_along_the_cell_vectors_in_the_plane_percent": [2.37, 2.37], "principal_strains_in_the_plane_percent": [2.37, 2.37], "strain_along_the_growth_percent": -1.86, "mean_bonds_A": {"Al–O": 1.924}, "mean_B_O_B_angles_degrees": {"in the plane": 170.1, "across the plane": 165.1}, "electronic_permittivity_r2scan": 4.38, "share_of_exact_exchange": 0.228, "orbitals_of_the_edges_r2scan": {"valence": {"O 2p": 0.944, "La 5p": 0.006, "La 5d": 0.045, "La 4f": 0.005}, "conduction": {"O 2s": 0.052, "O 2p": 0.029, "La 5d": 0.882, "La 4f": 0.035}}, "gap_eV": {"r²SCAN": 3.942, "HSE06": 4.841, "dielectric-dependent hybrid": 5.393, "that hybrid with spin–orbit coupling": 5.395}, "structure_before_relaxing_A": {"symbols": ["O", "O", "O", "O", "O", "O", "O", "O", "O", "O", "O", "O", "Al", "Al", "Al", "Al", "La", "La", "La", "La"], "cell": [[5.49, 0.0, 0.0], [0.0, 5.49, 0.0], [0.0, 0.0, 7.478243]], "positions": [[1.23525, 1.50975, -0.186967], [3.98025, 1.23525, 0.186967], [1.50975, 4.25475, -0.186967], [4.25475, 3.98025, 0.186967], [0.274485, 0.0, 1.869561], [2.470515, 2.745, 1.869561], [1.23525, 1.50975, 3.926088], [3.98025, 1.23525, 3.552155], [1.50975, 4.25475, 3.926088], [4.25475, 3.98025, 3.552155], [-0.274485, 0.0, 5.608683], [3.019485, 2.745, 5.608683], [0.0, 0.0, 0.0], [2.745, 2.745, 0.0], [0.0, 0.0, 3.739122], [2.745, 2.745, 3.739122], [2.745, 0.0, 1.869561], [0.0, 2.745, 1.869561], [2.745, 0.0, 5.608683], [0.0, 2.745, 5.608683]]}, "structure_after_relaxing_A": {"symbols": ["O", "O", "O", "O", "O", "O", "O", "O", "O", "O", "O", "O", "Al", "Al", "Al", "Al", "La", "La", "La", "La"], "cell": [[5.49, 0.0, 0.0], [0.0, 5.49, 0.0], [0.0, 0.0, 7.442893]], "positions": [[1.372471, 1.37253, 7.275276], [4.117471, 1.37247, 0.167617], [1.372529, 4.11753, 7.275276], [4.117529, 4.11747, 0.167617], [0.243829, 0.0, 1.860723], [2.501171, 2.745, 1.860723], [1.372471, 1.37253, 3.889063], [4.117471, 1.37247, 3.55383], [1.372529, 4.11753, 3.889063], [4.117529, 4.11747, 3.55383], [5.246171, -0.0, 5.58217], [2.988829, 2.745, 5.58217], [-0.0, 0.0, 0.0], [2.745, 2.745, 0.0], [0.0, 0.0, 3.721446], [2.745, 2.745, 3.721446], [2.742334, -1e-05, 1.860723], [0.002666, 2.74499, 1.860723], [2.747666, 1e-05, 5.58217], [-0.002666, 2.74501, 5.58217]]}}], "superlattice": {"thicknesses_A": {"LaAlO₃": 20.5, "NaTaO₃": 25.3}, "atoms_held": [1, 3, 6, 8, 11, 14, 17, 20, 23, 26, 29, 31, 34, 36, 39, 42, 45, 48, 51, 53, 56, 59, 63, 66, 70, 73, 76, 79, 82, 85, 89, 92, 95, 98, 102, 105, 108, 111, 115, 118], "structure_before_relaxing_A": {"symbols": ["O", "O", "O", "O", "O", "O", "O", "O", "O", "O", "O", "O", "O", "O", "O", "O", "O", "O", "O", "O", "O", "O", "O", "O", "O", "O", "O", "O", "O", "O", "O", "O", "O", "Al", "Al", "Al", "Al", "Al", "Al", "Al", "Al", "Al", "Al", "Al", "La", "La", "La", "La", "La", "La", "La", "La", "La", "La", "La", "O", "O", "O", "O", "O", "O", "O", "O", "O", "O", "O", "O", "O", "O", "O", "O", "O", "O", "O", "O", "O", "O", "O", "O", "O", "O", "O", "O", "O", "O", "O", "O", "O", "O", "O", "O", "O", "O", "O", "Ta", "Ta", "Ta", "Ta", "Ta", "Ta", "Ta", "Ta", "Ta", "Ta", "Ta", "Ta", "Ta", "Na", "Na", "Na", "Na", "Na", "Na", "Na", "Na", "Na", "Na", "Na", "Na", "Na"], "cell": [[5.49, 0.0, 0.0], [0.0, 5.49, 0.0], [0.0, 0.0, 45.743407]], "positions": [[1.372471, 1.37253, 45.57579], [1.372471, 1.37253, 7.275276], [1.372471, 1.37253, 14.718169], [4.117471, 1.37247, 7.61051], [4.117471, 1.37247, 15.053403], [1.372529, 4.11753, 45.57579], [1.372529, 4.11753, 7.275276], [1.372529, 4.11753, 14.718169], [4.117529, 4.11747, 7.61051], [4.117529, 4.11747, 15.053403], [0.243829, 0.0, 1.860723], [0.243829, 0.0, 9.303616], [0.243829, 0.0, 16.746509], [2.501171, 2.745, 1.860723], [2.501171, 2.745, 9.303616], [2.501171, 2.745, 16.746509], [1.372471, 1.37253, 3.889063], [1.372471, 1.37253, 11.331956], [1.372471, 1.37253, 18.774849], [4.117471, 1.37247, 3.55383], [4.117471, 1.37247, 10.996723], [4.117471, 1.37247, 18.439616], [1.372529, 4.11753, 3.889063], [1.372529, 4.11753, 11.331956], [1.372529, 4.11753, 18.774849], [4.117529, 4.11747, 3.55383], [4.117529, 4.11747, 10.996723], [4.117529, 4.11747, 18.439616], [5.246171, 0.0, 5.58217], [5.246171, 0.0, 13.025063], [2.988829, 2.745, 5.58217], [2.988829, 2.745, 13.025063], [2.988829, 2.745, 20.467956], [0.0, 0.0, 0.0], [0.0, 0.0, 7.442893], [0.0, 0.0, 14.885786], [2.745, 2.745, 7.442893], [2.745, 2.745, 14.885786], [0.0, 0.0, 3.721446], [0.0, 0.0, 11.164339], [0.0, 0.0, 18.607232], [2.745, 2.745, 3.721446], [2.745, 2.745, 11.164339], [2.745, 2.745, 18.607232], [2.742334, 5.48999, 1.860723], [2.742334, 5.48999, 9.303616], [2.742334, 5.48999, 16.746509], [0.002666, 2.74499, 1.860723], [0.002666, 2.74499, 9.303616], [0.002666, 2.74499, 16.746509], [2.747666, 1e-05, 5.58217], [2.747666, 1e-05, 13.025063], [5.487334, 2.74501, 5.58217], [5.487334, 2.74501, 13.025063], [5.487334, 2.74501, 20.467956], [1.161782, 1.581372, 22.145982], [1.161782, 1.581372, 29.923044], [1.161782, 1.581372, 37.700106], [3.906782, 1.163628, 22.67846], [3.906782, 1.163628, 30.455522], [3.906782, 1.163628, 38.232584], [3.906782, 1.163628, 0.266239], [1.583218, 4.326372, 22.145982], [1.583218, 4.326372, 29.923044], [1.583218, 4.326372, 37.700106], [4.328218, 3.908628, 22.67846], [4.328218, 3.908628, 30.455522], [4.328218, 3.908628, 38.232584], [4.328218, 3.908628, 0.266239], [0.368506, 0.07381, 24.356487], [0.368506, 0.07381, 32.133549], [0.368506, 0.07381, 39.910611], [2.376494, 2.81881, 24.356487], [2.376494, 2.81881, 32.133549], [2.376494, 2.81881, 39.910611], [1.161782, 1.581372, 26.566991], [1.161782, 1.581372, 34.344053], [1.161782, 1.581372, 42.121115], [3.906782, 1.163628, 26.034513], [3.906782, 1.163628, 33.811575], [3.906782, 1.163628, 41.588637], [1.583218, 4.326372, 26.566991], [1.583218, 4.326372, 34.344053], [1.583218, 4.326372, 42.121115], [4.328218, 3.908628, 26.034513], [4.328218, 3.908628, 33.811575], [4.328218, 3.908628, 41.588637], [5.121494, 5.41619, 20.467956], [5.121494, 5.41619, 28.245018], [5.121494, 5.41619, 36.02208], [5.121494, 5.41619, 43.799142], [3.113506, 2.67119, 28.245018], [3.113506, 2.67119, 36.02208], [3.113506, 2.67119, 43.799142], [0.0, 0.0, 22.412221], [0.0, 0.0, 30.189283], [0.0, 0.0, 37.966345], [2.745, 2.745, 22.412221], [2.745, 2.745, 30.189283], [2.745, 2.745, 37.966345], [2.745, 2.745, -0.0], [0.0, 0.0, 26.300752], [0.0, 0.0, 34.077814], [0.0, 0.0, 41.854876], [2.745, 2.745, 26.300752], [2.745, 2.745, 34.077814], [2.745, 2.745, 41.854876], [2.760424, 5.362081, 24.356487], [2.760424, 5.362081, 32.133549], [2.760424, 5.362081, 39.910611], [5.474576, 2.617081, 24.356487], [5.474576, 2.617081, 32.133549], [5.474576, 2.617081, 39.910611], [2.729576, 0.127919, 20.467956], [2.729576, 0.127919, 28.245018], [2.729576, 0.127919, 36.02208], [2.729576, 0.127919, 43.799142], [0.015424, 2.872919, 28.245018], [0.015424, 2.872919, 36.02208], [0.015424, 2.872919, 43.799142]]}, "structure_after_relaxing_A": {"symbols": ["O", "O", "O", "O", "O", "O", "O", "O", "O", "O", "O", "O", "O", "O", "O", "O", "O", "O", "O", "O", "O", "O", "O", "O", "O", "O", "O", "O", "O", "O", "O", "O", "O", "Al", "Al", "Al", "Al", "Al", "Al", "Al", "Al", "Al", "Al", "Al", "La", "La", "La", "La", "La", "La", "La", "La", "La", "La", "La", "O", "O", "O", "O", "O", "O", "O", "O", "O", "O", "O", "O", "O", "O", "O", "O", "O", "O", "O", "O", "O", "O", "O", "O", "O", "O", "O", "O", "O", "O", "O", "O", "O", "O", "O", "O", "O", "O", "O", "Ta", "Ta", "Ta", "Ta", "Ta", "Ta", "Ta", "Ta", "Ta", "Ta", "Ta", "Ta", "Ta", "Na", "Na", "Na", "Na", "Na", "Na", "Na", "Na", "Na", "Na", "Na", "Na", "Na"], "cell": [[5.49, 0.0, 0.0], [0.0, 5.49, 0.0], [0.0, 0.0, 45.743407]], "positions": [[1.323592, 1.379356, 45.586521], [1.372471, 1.37253, 7.275276], [1.365998, 1.377065, 14.71357], [4.117471, 1.37247, 7.61051], [4.111055, 1.366151, 15.041534], [1.378976, 4.159834, 45.576993], [1.372529, 4.11753, 7.275276], [1.370308, 4.115922, 14.702964], [4.117529, 4.11747, 7.61051], [4.114649, 4.118605, 15.032984], [0.267649, -0.006374, 1.861376], [0.243829, 0.0, 9.303616], [0.235089, -0.017601, 16.728728], [2.482503, 2.745268, 1.904105], [2.501171, 2.745, 9.303616], [2.5178, 2.757922, 16.728774], [1.379712, 1.36198, 3.907167], [1.372471, 1.37253, 11.331956], [1.347385, 1.392883, 18.714682], [4.120085, 1.378028, 3.556371], [4.117471, 1.37247, 10.996723], [4.155199, 1.408072, 18.416633], [1.363058, 4.104482, 3.910294], [1.372529, 4.11753, 11.331956], [1.343626, 4.088031, 18.742825], [4.104789, 4.119014, 3.558175], [4.117529, 4.11747, 10.996723], [4.137035, 4.09428, 18.443737], [5.239888, -0.000298, 5.583817], [5.246171, 0.0, 13.025063], [2.992291, 2.74278, 5.593539], [2.988829, 2.745, 13.025063], [2.973088, 2.671169, 20.491962], [-0.019683, 0.001662, -0.074955], [0.0, 0.0, 7.442893], [-0.00387, -0.001907, 14.878634], [2.745, 2.745, 7.442893], [2.749158, 2.745573, 14.878711], [0.000251, -0.00529, 3.724102], [0.0, 0.0, 11.164339], [0.005791, 0.007477, 18.578468], [2.740202, 2.741685, 3.759609], [2.745, 2.745, 11.164339], [2.739768, 2.736138, 18.577988], [2.726164, 5.482736, 1.880828], [2.742334, 5.48999, 9.303616], [2.74702, 5.485152, 16.789628], [-0.011568, 2.734357, 1.880961], [0.002666, 2.74499, 9.303616], [0.013222, 2.747298, 16.694697], [2.74877, -0.00318, 5.598263], [2.747666, 1e-05, 13.025063], [5.487464, 2.741347, 5.598857], [5.487334, 2.74501, 13.025063], [5.488923, 2.764501, 20.231446], [1.079233, 1.644366, 22.240626], [1.161782, 1.581372, 29.923044], [1.160165, 1.583327, 37.689739], [3.86148, 1.11803, 22.67671], [3.906782, 1.163628, 30.455522], [3.897672, 1.172056, 38.23172], [4.106373, 1.332601, 0.259404], [1.588598, 4.334405, 22.155777], [1.583218, 4.326372, 29.923044], [1.57866, 4.326693, 37.689696], [4.386191, 3.827718, 22.581758], [4.328218, 3.908628, 30.455522], [4.31622, 3.909589, 38.23271], [4.148083, 4.107635, 0.250618], [0.346605, 0.039252, 24.363083], [0.368506, 0.07381, 32.133549], [0.356137, 0.080367, 39.912979], [2.408764, 2.86007, 24.365082], [2.376494, 2.81881, 32.133549], [2.343997, 2.829225, 39.885271], [1.15858, 1.588211, 26.543505], [1.161782, 1.581372, 34.344053], [1.158573, 1.596036, 42.106289], [3.902057, 1.158956, 26.035966], [3.906782, 1.163628, 33.811575], [3.895538, 1.177332, 41.581674], [1.591533, 4.333991, 26.578854], [1.583218, 4.326372, 34.344053], [1.576133, 4.327295, 42.109507], [4.340796, 3.898724, 26.055331], [4.328218, 3.908628, 33.811575], [4.308344, 3.922554, 41.584948], [5.228857, 5.50497, 20.490488], [5.119218, 5.423021, 28.24465], [5.121494, 5.41619, 36.02208], [5.16508, 5.452519, 43.82397], [3.116077, 2.663487, 28.245611], [3.113506, 2.67119, 36.02208], [3.117232, 2.69321, 43.749677], [-0.001442, -0.021278, 22.408464], [0.0, 0.0, 30.189283], [-0.000623, 0.00326, 38.004856], [2.744627, 2.715733, 22.419104], [2.745, 2.745, 30.189283], [2.73986, 2.749037, 37.933585], [2.720609, 2.745865, -0.153861], [-0.003428, -0.000765, 26.309069], [0.0, 0.0, 34.077814], [-0.022818, 0.00212, 41.940387], [2.750356, 2.749588, 26.313065], [2.745, 2.745, 34.077814], [2.719795, 2.748542, 41.766197], [2.732037, 5.358073, 24.400092], [2.760424, 5.362081, 32.133549], [2.748286, 5.374639, 39.903088], [5.494476, 2.615537, 24.392172], [5.474576, 2.617081, 32.133549], [5.454362, 2.609893, 39.909861], [2.752929, 0.005532, 20.23055], [2.731354, 0.13118, 28.260836], [2.729576, 0.127919, 36.02208], [2.716668, 0.081272, 43.782531], [0.017727, 2.872819, 28.252658], [0.015424, 2.872919, 36.02208], [0.00367, 2.848492, 43.783054]]}}, "run_times": ["r²SCAN relaxation of a strained layer in the DFT code, 4 runs (20 atoms): 20 to 94 s each on 16 vCPUs (AMD EPYC, Intel Xeon).", "r²SCAN bands and permittivity of a strained layer in the DFT code, 2 runs (20 atoms): 39 to 55 s each on 16 vCPUs (AMD EPYC).", "r²SCAN, HSE06, dielectric-dependent hybrid and spin–orbit levels of a strained layer in the DFT code, 2 runs (20 atoms): 72 to 154 s each on 16 vCPUs (AMD EPYC, Intel Xeon).", "r²SCAN relaxation of the superlattice (120 atoms): 149 s on 16 vCPUs (AMD EPYC)."]}